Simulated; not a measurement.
{"formula": "TlBiTe2", "space_group": "R-3m", "property": "the gap in a hybrid made for molecules, with unscreened exchange at long range", "method": {"name": "a long-range corrected hybrid, starting from the crystal as relaxed in r²SCAN+rVV10", "program": "dft", "settings": {"hybrid": "LC-wPBE"}, "run_in": "LC-ωPBE", "as_run": ["The DFT code calculated the crystal as relaxed in r²SCAN+rVV10, with no atom moved, in LC-ωPBE, which has no exact exchange at short range and 100% at long range, on PBE."], "in_general": "CAM-B3LYP (Yanai et al., 2004) and LC-ωPBE (Vydrov and Scuseria, 2006) lack a crystal's screening. Spin–orbit coupling and zero-point motion are left out. Allowing for those, in our tests CAM-B3LYP's gaps were 1 to 3 eV too wide in semiconductors and main-group oxides, and LC-ωPBE's 4 to 5, reaching 5 and 7 with partly filled d shells. CAM-B3LYP was within about 1 eV in alkali halides and alkaline-earth fluorides. The DFT code gives the levels and the moments. Our own scripts find the band edges, taking levels between the k-mesh's points from a like hybrid of shorter range.", "caveats": ["Spin–orbit coupling, which is left out, may narrow this gap. In our tests on 266 insulators with bismuth, pooled over methods from PBE and r²SCAN to hybrids and G₀W₀, it took 0.45 eV off the gap in the median, and up to 1.7."]}, "notes": ["The DFT code calculated the crystal as relaxed in r²SCAN+rVV10, with no atom moved, in LC-ωPBE, which has no exact exchange at short range and 100% at long range, on PBE."], "values": {"band_gap_by_LC-ωPBE_in_eV": 4.11}, "structure": {"cell": {"a": 4.522, "c": 23.504}, "sites": [["Tl", "3a", 0, 0, 0], ["Bi", "3b", 0, 0, 0.5], ["Te", "6c", 0, 0, 0.242]], "relaxed_in": "r²SCAN+rVV10", "starting_structure": "a calculated one from the Materials Project"}, "notes_on_the_results": {"notes": ["Band gap (LC-ωPBE): 4.11 eV, direct, at Γ. Spin–orbit coupling, which is left out, may narrow this gap. In our tests on 266 insulators with bismuth, pooled over methods from PBE and r²SCAN to hybrids and G₀W₀, it took 0.45 eV off the gap in the median, and up to 1.7. r²SCAN+rVV10's own gap is 0.55 eV, and direct."]}, "run_times": {"this_calculation": ["LC-ωPBE single point (4 atoms, 108 k-points): 28 s on 16 vCPUs (Intel Xeon).", "The DFT code, double-range-separated hybrid single point with band energies (4 atoms, 108 k-points, bands at 2 k-points): 24 s on 16 vCPUs (AMD EPYC).", "Together these used 14 vCPU-minutes."]}}